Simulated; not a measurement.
{"formula": "C12H11Br2CuN3", "space_group": "P2_1", "property": "magnetic ground state among collinear orders", "method": {"name": "r²SCAN+rVV10", "program": "dft", "known_error": "On insulators without a U in our tests, it told rightly whether a magnet has a net moment or is an antiferromagnet in 124 of 135, missed measured ordered moments by 0.4 μB on average, and gave an order to 9 of 22 that really have none. Its competing phases and elements may have used one too. Put on one zero, their energies agreed within 0.13 meV per atom in nine of ten, but about one magnetic run in fifty ended in another state."}, "notes": ["The moments are spins alone, and a site's is that within a sphere whose radius is about 0.4 of its atom's shortest bond.", "A label such as N1 counts that element's sites, in the structure's order.", "r²SCAN binds monovalent Cu in halides too weakly against divalent Cu and the metal, by 0.3 to 0.5 eV for each Cu atom in our tests against measurement. So it makes the real CuCl, CuBr and CuI unstable, and halides with less Cu too stable.", "Without a U, the gap in r²SCAN+rVV10 of a compound with moments on an open d shell can be several times too narrow."], "caution": "Some of these results are doubtful; see the notes after them.", "values": {"magnetic_order": "ferromagnetic", "kind_of_order_is_decided_in_this_method": false, "net_moment_μB_per_formula_unit": 1.0, "magnetisation_T": 0.037, "site_moments_μB": {"Cu": 0.61, "N1": 0.05, "N2": 0.06, "N3": 0.07, "Br1": 0.07}, "list_of_orders": [{"order": "spins opposed in none of the Cu–Cu pairs at 4.14 Å, all at 7.47 Å and all at 10.53 Å", "energy_meV_per_magnetic_atom": -0.3}, {"order": "spins opposed in none of the Cu–Cu pairs at 4.14 Å, all at 7.47 Å and none at 10.53 Å", "energy_meV_per_magnetic_atom": -0.3}, {"order": "spins opposed in none of the Cu–Cu pairs at 4.14 Å, none at 7.47 Å and all at 10.53 Å", "energy_meV_per_magnetic_atom": -0.1}, {"order": "parallel spins", "energy_meV_per_magnetic_atom": 0}, {"order": "spins opposed in all of the Cu–Cu pairs at 4.14 Å, none at 7.47 Å and none at 10.53 Å", "energy_meV_per_magnetic_atom": 1.1}]}, "structure": {"cell": {"a": 8.812, "b": 6.471, "c": 11.109, "beta": 90.22}, "sites": [["Cu", "2a", 0.1254, -0.0047, 0.4403], ["C", "2a", 0.0234, 0.6361, 0.9207], ["C", "2a", 0.0652, 0.1174, 0.1829], ["C", "2a", 0.1314, 0.4472, 0.7209], ["C", "2a", 0.1708, 0.562, 0.9226], ["C", "2a", 0.223, 0.2026, 0.1827], ["C", "2a", 0.2251, 0.4633, 0.8208], ["C", "2a", 0.2461, 0.9686, 0.7028], ["C", "2a", 0.343, 0.054, 0.2309], ["C", "2a", 0.3903, 0.9981, 0.7533], ["C", "2a", 0.4056, 0.0345, 0.5565], ["C", "2a", 0.4382, 0.0545, 0.4323], ["C", "2a", 0.4933, 0.0419, 0.6616], ["N", "2a", 0.0099, 0.0252, 0.2827], ["N", "2a", 0.2566, 0.9916, 0.5831], ["N", "2a", 0.3254, 0.0308, 0.3587], ["H", "2a", 0.0251, 0.2098, 0.0008], ["H", "2a", 0.1396, 0.9379, 0.7469], ["H", "2a", 0.1695, 0.3711, 0.6398], ["H", "2a", 0.2259, 0.3434, 0.2374], ["H", "2a", 0.2415, 0.5795, 1.002], ["H", "2a", 0.2518, 0.2447, 0.0906], ["H", "2a", 0.3376, 0.3967, 0.8176], ["H", "2a", 0.3305, 0.9025, 0.1871], ["H", "2a", 0.3866, 0.5732, 0.3321], ["H", "2a", 0.4559, 0.1146, 0.2096], ["H", "2a", 0.4473, 0.5881, 0.5993], ["Br", "2a", 0.0997, 0.5606, 0.4327], ["Br", "2a", 0.4339, 0.9902, 0.9197]], "relaxed_in": "r²SCAN+rVV10", "starting_structure": "a measured one from the Crystallography Open Database"}, "ground_state": {"method": "r²SCAN+rVV10", "program": "dft", "energy_above_hull_meV_per_atom": 281}, "notes_on_the_results": {"notes": ["By their coarse meshes of k-points, the list's energies can be several meV off.", "The magnetic order is undecided, since the lowest states are too close to rank with confidence. One of them has opposed spins and no net moment, and the values are for another.", "No state is clearly lower than this one, of those found from ten collinear starts. The list's distances and energies, per Cu, are from rougher runs with fewer k-points, on the structure relaxed from parallel spins. With the full k-points, and relaxed only where that promised a gain, the best other state lies 0.3 meV per Cu lower. That is so slight that parallel spins are shown by convention. The list leaves out further states, from +0.7 up."]}}